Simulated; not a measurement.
{"formula": "Fe12O13", "space_group": "P1", "property": "phonon spectrum", "method": {"name": "harmonic phonons by finite displacements in r²SCAN+U", "program": "The DFT code for the forces and phonopy 4.13 for the interpolation, with our own scripts for the force constants and sums", "known_error": "In our tests of r²SCAN on magnetic insulators, mostly with a U, the highest optical frequency at Γ, without any longitudinal shift, was typically 1% from the measured one and at worst 35% (17 crystals), and the entropy, which lacks the spins' part, up to 22% too low (4)."}, "notes": ["The force constants are from frozen waves at 8 distinct wavevectors, on a superlattice that is at least 13 Å across.", "The LO–TO splitting is from Born charges and ε∞ found by perturbation theory with PBEsol+U, on the crystal as relaxed in PBEsol+U, with a U of 3.5 eV on Fe, so the longitudinal modes and the highest frequency are less sure than the rest.", "The optical frequencies at Γ are without the shift of the longitudinal modes.", "The sums over the modes are given whether or not the crystal survives to each temperature, and leave out anharmonicity, thermal expansion and the spins' part.", "An instability between the calculated wavevectors could be missed, as could a weak one to a uniform strain.", "The Debye temperature is that of a Debye spectrum with the same mean frequency, and can lie far from the usual one, which rests on the sound waves.", "The dispersion's lines are in the reciprocal axes of the conventional cell, and run from Γ up to the wave that doubles the primitive cell. A point with * is interpolated, which is least sure for the lowest branches, and can make a real mode imaginary. At ζ = 0 the longitudinal modes have their shift for that direction.", "Wavevectors q are in the reciprocal axes of the conventional cell.", "The remaining notes are on the crystal's structure and ground state.", "In our tests on oxides, the gap in r²SCAN with a U missed measured ones by 0.5 eV on average, and was about as often too wide as too narrow.", "r²SCAN+U can choose the wrong magnetic order, or give one to a crystal that really has none.", "With a U, an order of the d orbitals can distort a crystal far more than it really does."], "caution": "Some of these results are doubtful; see the notes after them.", "structure": {"cell": {"a": 6.776, "b": 6.827, "c": 6.834, "alpha": 107.2, "beta": 107.36, "gamma": 107.53}, "sites": [["Fe", "1a", 0, 0, 0], ["Fe", "1a", 0.0563, 0.6989, 0.2252], ["Fe", "1a", 0.1455, 0.3839, 0.4502], ["Fe", "1a", 0.2279, 0.0791, 0.6751], ["Fe", "1a", 0.3179, 0.7745, 0.9189], ["Fe", "1a", 0.3955, 0.4783, 0.1472], ["Fe", "1a", 0.4749, 0.164, 0.3726], ["Fe", "1a", 0.5412, 0.8455, 0.5858], ["Fe", "1a", 0.6141, 0.5452, 0.8328], ["Fe", "1a", 0.6907, 0.2227, 0.0649], ["Fe", "1a", 0.847, 0.6369, 0.5278], ["Fe", "1a", 0.9263, 0.3083, 0.7537], ["O", "1a", 0.0454, 0.3387, 0.0867], ["O", "1a", 0.1361, 0.0648, 0.3274], ["O", "1a", 0.1979, 0.7221, 0.5755], ["O", "1a", 0.2834, 0.4331, 0.801], ["O", "1a", 0.343, 0.1141, 0.0407], ["O", "1a", 0.3943, 0.8178, 0.2581], ["O", "1a", 0.4953, 0.4923, 0.4793], ["O", "1a", 0.5582, 0.188, 0.6964], ["O", "1a", 0.6636, 0.9051, 0.9264], ["O", "1a", 0.725, 0.5464, 0.1689], ["O", "1a", 0.8016, 0.2975, 0.4363], ["O", "1a", 0.9145, 0.9682, 0.674], ["O", "1a", 0.9534, 0.671, 0.8847]], "relaxed_in": "r²SCAN+U (U = 2.5 eV on Fe)", "starting_structure": "a calculated one from the Materials Project"}, "values": {"has_imaginary_modes": false, "highest_frequency_cm-1": 576, "optical_frequencies_at_gamma_cm-1": [124, 130, 133, 135, 138, 141, 144, 149, 152, 156, 160, 161, 163, 166, 171, 173, 177, 180, 182, 184, 190, 214, 227, 230, 239, 248, 254, 259, 264, 266, 276, 281, 283, 296, 298, 305, 314, 319, 325, 331, 334, 336, 340, 350, 352, 355, 361, 362, 370, 373, 377, 379, 388, 393, 403, 413, 417, 419, 435, 439, 450, 469, 479, 486, 498, 498, 502, 510, 514, 517, 528, 533], "highest_longitudinal_frequency_at_gamma_cm-1": 564, "frequencies_at_zone_boundary_cm-1": {"q = (0, 0, 1/2)": [79, 85, 96, 98, 122, 127, 135, 135, 138, 145, 147, 151, 156, 159, 165, 166, 168, 171, 176, 179, 183, 187, 192, 194, 202, 210, 216, 227, 235, 240, 252, 263, 269, 278, 283, 292, 299, 307, 311, 315, 317, 327, 336, 340, 342, 345, 349, 356, 357, 362, 364, 369, 375, 376, 387, 395, 406, 411, 419, 430, 441, 444, 451, 459, 468, 479, 487, 499, 506, 512, 520, 524, 528, 541, 553], "q = (0, 1/2, 0)": [80, 87, 92, 99, 122, 128, 131, 137, 138, 142, 147, 153, 154, 155, 165, 167, 169, 170, 176, 179, 181, 184, 189, 196, 206, 208, 215, 228, 233, 254, 256, 260, 264, 274, 286, 291, 301, 308, 312, 313, 318, 327, 335, 337, 342, 346, 347, 352, 358, 365, 369, 376, 379, 380, 383, 392, 403, 404, 412, 427, 441, 447, 457, 464, 465, 475, 483, 499, 507, 511, 513, 522, 532, 542, 557], "q = (1/2, 0, 0)": [83, 87, 95, 101, 121, 127, 132, 138, 139, 145, 145, 149, 156, 157, 162, 167, 170, 172, 179, 180, 182, 189, 192, 197, 203, 204, 215, 233, 235, 244, 249, 258, 266, 270, 288, 289, 299, 307, 311, 317, 322, 327, 330, 339, 342, 343, 344, 354, 356, 363, 369, 372, 375, 381, 385, 396, 399, 410, 420, 429, 441, 447, 450, 459, 472, 473, 489, 497, 505, 509, 516, 523, 529, 544, 570], "q = (1/2, 1/2, 0)": [88, 97, 101, 109, 121, 130, 135, 138, 140, 144, 149, 153, 157, 158, 165, 166, 168, 171, 175, 177, 179, 187, 187, 194, 200, 210, 215, 232, 233, 253, 256, 261, 264, 268, 281, 285, 287, 299, 306, 311, 314, 326, 329, 332, 337, 343, 346, 349, 360, 362, 368, 374, 378, 383, 390, 393, 402, 413, 417, 425, 436, 444, 458, 461, 468, 478, 492, 496, 503, 514, 519, 534, 539, 547, 555], "q = (1/2, 0, 1/2)": [88, 98, 103, 109, 127, 130, 133, 134, 138, 142, 147, 154, 156, 160, 165, 167, 171, 173, 174, 176, 181, 183, 189, 194, 203, 204, 218, 233, 239, 252, 256, 259, 267, 270, 278, 280, 287, 296, 302, 306, 313, 315, 330, 333, 336, 340, 346, 354, 356, 364, 365, 378, 381, 384, 385, 399, 406, 408, 424, 428, 437, 444, 454, 462, 469, 482, 486, 498, 507, 513, 515, 533, 535, 553, 559], "q = (0, 1/2, 1/2)": [90, 95, 96, 108, 126, 127, 133, 135, 142, 145, 147, 152, 157, 160, 163, 163, 169, 172, 172, 178, 181, 183, 186, 194, 200, 207, 220, 230, 238, 255, 260, 262, 265, 272, 274, 284, 292, 298, 302, 311, 315, 323, 325, 329, 339, 348, 349, 356, 358, 363, 368, 372, 377, 389, 392, 400, 404, 412, 413, 420, 433, 440, 456, 464, 468, 484, 491, 501, 508, 514, 521, 532, 536, 539, 550], "q = (1/2, 1/2, 1/2)": [108, 112, 116, 117, 120, 120, 126, 127, 132, 138, 144, 151, 153, 159, 164, 167, 170, 177, 185, 188, 189, 194, 197, 206, 208, 215, 222, 227, 233, 238, 243, 245, 252, 254, 259, 285, 289, 298, 302, 309, 313, 319, 324, 328, 338, 342, 346, 350, 356, 365, 367, 378, 384, 392, 397, 403, 410, 416, 428, 429, 433, 436, 457, 461, 462, 470, 478, 487, 509, 529, 535, 537, 540, 543, 554]}, "dispersion_cm-1": {"(ζ, 0, 0)": {"ζ = 0": [0, 0, 0, 124, 130, 133, 135, 138, 141, 144, 150, 152, 156, 160, 161, 163, 166, 171, 173, 177, 180, 182, 185, 190, 214, 227, 230, 239, 248, 254, 259, 265, 267, 276, 282, 284, 296, 300, 305, 317, 321, 326, 331, 335, 339, 345, 352, 355, 357, 361, 365, 371, 376, 378, 387, 391, 402, 413, 417, 419, 435, 439, 450, 469, 479, 486, 497, 498, 501, 509, 511, 516, 524, 531, 563], "ζ = 1/4*": [47, 49, 97, 118, 123, 127, 132, 133, 137, 143, 144, 150, 153, 160, 161, 164, 166, 170, 174, 179, 182, 186, 190, 193, 208, 219, 228, 237, 243, 247, 254, 260, 267, 273, 284, 288, 299, 303, 307, 314, 322, 325, 333, 336, 338, 343, 348, 354, 359, 360, 366, 371, 377, 383, 387, 395, 400, 411, 417, 427, 436, 444, 448, 467, 473, 482, 490, 495, 501, 511, 514, 520, 530, 535, 567], "ζ = 1/2": [83, 87, 95, 101, 121, 127, 132, 138, 139, 145, 145, 149, 156, 157, 162, 167, 170, 172, 179, 180, 182, 189, 192, 197, 203, 204, 215, 233, 235, 244, 249, 258, 266, 270, 288, 289, 299, 307, 311, 317, 322, 327, 330, 339, 342, 343, 344, 354, 356, 363, 369, 372, 375, 381, 385, 396, 399, 410, 420, 429, 441, 447, 450, 459, 472, 473, 489, 497, 505, 509, 516, 523, 529, 544, 570]}, "(0, ζ, 0)": {"ζ = 0": [0, 0, 0, 124, 130, 133, 135, 138, 141, 144, 149, 152, 156, 160, 161, 163, 166, 172, 173, 177, 180, 182, 185, 190, 214, 227, 230, 240, 248, 255, 259, 266, 266, 276, 282, 284, 297, 305, 312, 317, 319, 325, 332, 335, 338, 346, 351, 355, 359, 361, 368, 371, 375, 377, 388, 391, 400, 413, 415, 419, 435, 438, 450, 469, 479, 486, 496, 498, 501, 506, 513, 515, 528, 529, 549], "ζ = 1/4*": [45, 49, 93, 114, 122, 125, 132, 134, 139, 144, 145, 151, 152, 156, 161, 164, 166, 172, 174, 176, 182, 188, 191, 194, 210, 219, 227, 234, 241, 254, 256, 261, 265, 276, 284, 288, 298, 307, 311, 316, 321, 326, 330, 334, 339, 346, 348, 353, 359, 364, 367, 374, 378, 384, 387, 391, 399, 407, 412, 431, 434, 442, 448, 467, 472, 486, 490, 496, 502, 511, 512, 518, 529, 536, 553], "ζ = 1/2": [80, 87, 92, 99, 122, 128, 131, 137, 138, 142, 147, 153, 154, 155, 165, 167, 169, 170, 176, 179, 181, 184, 189, 196, 206, 208, 215, 228, 233, 254, 256, 260, 264, 274, 286, 291, 301, 308, 312, 313, 318, 327, 335, 337, 342, 346, 347, 352, 358, 365, 369, 376, 379, 380, 383, 392, 403, 404, 412, 427, 441, 447, 457, 464, 465, 475, 483, 499, 507, 511, 513, 522, 532, 542, 557]}, "(0, 0, ζ)": {"ζ = 0": [0, 0, 0, 124, 131, 133, 135, 138, 141, 144, 149, 152, 156, 160, 161, 163, 167, 171, 173, 177, 180, 182, 185, 190, 214, 227, 230, 239, 249, 254, 259, 266, 267, 276, 282, 283, 296, 298, 306, 319, 319, 326, 332, 336, 339, 349, 352, 355, 358, 361, 368, 371, 375, 377, 388, 390, 402, 413, 416, 419, 435, 437, 450, 469, 479, 486, 494, 498, 501, 509, 514, 517, 528, 529, 549], "ζ = 1/4*": [46, 48, 93, 116, 123, 126, 131, 135, 138, 142, 147, 150, 154, 159, 160, 164, 167, 172, 174, 180, 182, 184, 187, 196, 212, 220, 227, 234, 242, 245, 256, 263, 266, 278, 283, 289, 298, 303, 310, 315, 322, 326, 331, 336, 339, 343, 347, 356, 360, 365, 367, 370, 373, 377, 389, 393, 405, 411, 417, 428, 438, 443, 446, 463, 477, 484, 489, 496, 502, 510, 519, 523, 526, 533, 552], "ζ = 1/2": [79, 85, 96, 98, 122, 127, 135, 135, 138, 145, 147, 151, 156, 159, 165, 166, 168, 171, 176, 179, 183, 187, 192, 194, 202, 210, 216, 227, 235, 240, 252, 263, 269, 278, 283, 292, 299, 307, 311, 315, 317, 327, 336, 340, 342, 345, 349, 356, 357, 362, 364, 369, 375, 376, 387, 395, 406, 411, 419, 430, 441, 444, 451, 459, 468, 479, 487, 499, 506, 512, 520, 524, 528, 541, 553]}}, "density_of_states": {"bin_width_cm-1": 40, "percent_of_modes": [0, 1, 4, 13, 13, 7, 7, 9, 11, 9, 7, 6, 7, 5, 0]}, "mean_frequency_cm-1": 300, "mean_frequency_by_element_cm-1": {"Fe": 204, "O": 389}, "debye_temperature_of_the_mean_frequency_K": 576, "widest_gap_cm-1": 0, "zero_point_energy_meV_per_atom": 55.8, "vibrational_free_energy_meV_per_atom": {"50 K": 56, "100 K": 54, "200 K": 45, "298 K": 28, "600 K": -65, "1000 K": -244}, "vibrational_entropy_J_per_K_mol_atoms": {"50 K": 0.9, "100 K": 4.5, "200 K": 13.4, "298 K": 20.9, "600 K": 36.6, "1000 K": 49.0}, "isochoric_heat_capacity_J_per_K_mol_atoms": {"50 K": 2.5, "100 K": 8.6, "200 K": 17.0, "298 K": 20.6, "600 K": 23.7, "1000 K": 24.5}, "isochoric_specific_heat_at_298_K_J_per_g_K": 0.587, "mean_on_site_force_constant_N_per_m": {"Fe": 162, "O": 152}, "rms_displacement_along_one_axis_at_298_K_Å": {"Fe": 0.074, "O": 0.077}, "rms_displacement_along_one_axis_at_0_K_Å": {"Fe": 0.042, "O": 0.055}, "rms_displacement_by_axis_at_298_K_Å": {"Fe": {"a": 0.073, "b": 0.075, "c": 0.075}, "O": {"a": 0.076, "b": 0.078, "c": 0.078}}}, "ground_state": {"method": "r²SCAN+U", "program": "dft", "energy_above_hull_meV_per_atom": 31, "magnetic_order": "antiferromagnetic"}, "notes_on_the_results": {"notes": ["The zone's boundary is listed only where a wave doubles the cell. The softest mode there has 81% of its kinetic energy on Fe and 19% on O, and moves the atoms mostly along a. Fe moves furthest.", "The spectrum has no gap wider than 6 cm⁻¹.", "The forces are those of its calculated antiferromagnetic order at 0 K.", "Its d or f orbitals are ordered, and how its modes split depends on which of their states the search found.", "The remaining notes are on the crystal's structure and ground state.", "The crystal's relaxation began in space group R-3 with 25 atoms in the primitive cell, and didn't keep that symmetry.", "The lowest calculated mixture of competing phases rests on the fitted energy of Fe, with which that metal's compounds are usually off by 0.1 eV for each of its atoms, and seldom by over 0.3. Alloys and other metal-rich compounds of Fe are left out in r²SCAN+U, and one of them might lower the mixture."]}, "run_times": {"this_property": ["r²SCAN+U single point, 676 runs (spin-polarised): from 69 s (50 atoms, 4×4×4 k-mesh) to 19 min (100 atoms, 32 k-points) on 16 vCPUs, summing to 73 h.", "PBEsol+U single point, 2 runs (50 atoms, 3×3×3 k-mesh, spin-polarised): 29 to 37 s each on 16 vCPUs (AMD EPYC).", "PBEsol+U search for the lowest filling of the orbitals (50 atoms, 8 k-points, spin-polarised, light settings): 2.7 min on 4 vCPUs (AMD EPYC).", "PBEsol+U relaxation, 2 runs (50 atoms, spin-polarised): 1.9 min (3×3×3 k-mesh, 9 steps) and 3.7 min (90 k-points, 2 steps) on 16 vCPUs (AMD EPYC).", "PBEsol+U single point with band energies, 2 runs (50 atoms, 90 k-points, spin-polarised): 4.2 min (bands at 60 k-points) and 5.2 min (bands at 90 k-points) on 16 vCPUs (AMD EPYC).", "PBEsol+U DFPT permittivity and Born charges with their ground state (50 atoms, 48 k-points, 4×4×4 k-mesh for the field's response in a reduced basis, spin-polarised): 41 min on 32 vCPUs (Intel Xeon).", "phonopy, phonon spectrum and thermal properties from given force constants (25 atoms): 13 s on 4 vCPUs (AMD EPYC).", "phonopy, phonon density of states from given force constants (25 atoms): 5 s on 4 vCPUs (AMD EPYC).", "phonopy, phonon dispersion from given force constants (25 atoms): 1 s on 4 vCPUs (AMD EPYC).", "Together these used 1196 vCPU-hours."]}}